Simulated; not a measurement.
{"material": "amorphous Si₉₂Ti₈ oxide", "family": "silicate glasses and oxynitrides", "design": {"base": "Si", "second": "Ti", "second_percent": 8, "third": null, "third_percent": 0, "fourth": null, "fourth_percent": 0, "nitrogen": 0}, "nominal_atomic_percent": {"O": 66.67, "Si": 30.67, "Ti": 2.67}, "method": "The learned potential PET-MAD-S 1.6 cooled 6 melts of about 100 atoms (starting temperature 4400 to 4500 K) at 97 to 99 K/ps, with its pressure corrected to DFT's, to 45% of their starting temperature, and then to 300 K in a few ps. r²SCAN+rVV10 then relaxed each glass's atoms and volume at 0 K. Springs kept the hot anions from pairing. So fast a quench leaves more disorder than a real glass has, and the composition may really crystallise or unmix. VASP then calculated the cells in r²SCAN+rVV10 at one k-point, without spin. A cell counts as relaxed if no force is over 0.15 eV/Å. A learned potential proposes how the ions follow a strain or a field, and directions in which it slides are pinned. That can leave one cell's modulus a fifth too high. The moduli are Voigt's averages, an upper bound. Neighbours are counted within 1.32 times the cation's usual distance to its three nearest anions, and their means are over the cations. The mean bond length averages each kind of bond's median. The formation energy is from the elements' crystals and molecules, whose runs had their own cutoff and k-meshes, with no correction. The electrons' responses are plain r²SCAN's. The spectrum is of independent electrons on a finer mesh, with the empty bands raised by HSE06's shift. Tauc's line is fitted where α is 30,000 to 100,000 per cm, and no gap is given where it ends well below the cells' lowest transitions. The index is at 633 nm, from ε∞ in a finite field, with that spectrum's dispersion.", "check_against_measurements": {"summary": "Against measurements on dense films and bulk glasses of oxides and oxynitrides, this method's mean error, and its root-mean-square error in a change, were: density 1% low and 5% (45 cases); Young's modulus 18% low and 21% (29 cases); index 1% high and 3% (34 cases); dielectric constant κ 3% low and 37% (76 cases); Tauc gap 13% low and 23% (31 cases, and 1 with no value). Over amorphous materials of all sorts, they were 1% high and 2% for 50 bond lengths, and 1% high and 13% for 53 coordination numbers. No formation energy or thermal conductivity was compared.", "properties": {"density": {"bar": "met", "least_change_taken_as_resolved": "12%"}, "Young's modulus": {"bar": "missed, with an error in a change of 21% (23% among films), against a bar of 11% and 64% for predicting no change", "least_change_taken_as_resolved": "26%"}, "refractive index": {"bar": "missed, with an error in a change of 4.1% among films, against a bar of 3.5% and 19% for predicting no change", "least_change_taken_as_resolved": "7%"}, "dielectric constant κ": {"bar": "missed, with an error in a change of 37% (45% among films), against a bar of 15% and 90% for predicting no change", "least_change_taken_as_resolved": "57%"}, "Tauc gap": {"bar": "missed, with an error in a change of 23%, against a bar of 9% and 39% for predicting no change", "least_change_taken_as_resolved": "26%"}, "mean bond length": {"bar": "missed, with an error in a change of 2.7% among films, against a bar of 2% and 22% for predicting no change", "least_change_taken_as_resolved": "4%"}, "mean coordination number": {"bar": "missed, with an error in a change of 13% (15% among films), against a bar of 10% and 69% for predicting no change", "least_change_taken_as_resolved": "17%"}}}, "density_g_per_cm3": {"mean": 2.273, "standard_error": 0.027, "cells": 6}, "youngs_modulus_gpa": {"mean": 65.691, "standard_error": 1.554, "cells": 6}, "refractive_index": {"mean": 1.511, "standard_error": 0.006, "cells": 4}, "static_dielectric_constant": {"mean": 4.125, "standard_error": 0.061, "cells": 4}, "tauc_gap_ev": {"mean": 5.066, "standard_error": 0.225, "cells": 4}, "mean_coordination": {"mean": 4.025, "standard_error": 0.012, "cells": 6}, "mean_bond_length_angstrom": {"mean": 1.637, "standard_error": 0.002, "cells": 6}, "formation_energy_ev_per_atom": {"mean": -2.992, "standard_error": 0.006, "cells": 6}, "reuss_lower_bound_on_youngs_modulus_gpa": 57.131, "neighbours": {"O": {"Si": {"number": 1.842, "median_distance_angstrom": 1.621}, "Ti": {"number": 0.17, "median_distance_angstrom": 1.815}}, "Si": {"O": {"number": 4.005, "median_distance_angstrom": 1.621}}, "Ti": {"O": {"number": 4.25, "median_distance_angstrom": 1.815}}}, "spectrum": {"note": "Near and below the gap it includes the defect states that so fast a quench leaves.", "photon_energy_ev": [4.1, 4.6, 5.1, 5.6, 6.1, 6.6, 7.1, 7.6, 8.1], "epsilon_2": [0.0, 0.0, 0.002, 0.029, 0.287, 0.565, 0.546, 0.509, 0.511]}, "notes_on_the_results": {"remarks": ["HSE06's highest filled and lowest empty levels at Γ, which may be a defect's, lie 5.01, 5.87, 5.30, 5.72 eV apart in the cells. It puts the six levels on each side of the gap 1.37 eV further apart, on average, than r²SCAN does.", "Tauc's line is fitted to the cells' mean r²SCAN spectrum of independent electrons, raised by that much, where α is 30,000 to 100,000 cm⁻¹. α first reaches 10,000 cm⁻¹ at 5.70 eV and 100,000 cm⁻¹ at 6.50 eV.", "The cells' own indices are 1.507, 1.509, 1.527, 1.500, and those cells' mean density is 2.306 g/cm³."]}, "run_times": ["melt and quench on the learned potential PET-MAD-S 1.6 (with VASP's single points, to correct its pressure), 4 runs (99 to 102 atoms): 5,130 to 5,673 s each on 4 vCPUs (AMD EPYC).", "r²SCAN+rVV10 relaxation in VASP, 6 runs (99 to 102 atoms): 265 to 745 s each on 16 vCPUs (AMD EPYC, Intel Xeon).", "r²SCAN response to a field in VASP, 4 runs (99 to 102 atoms): 1,126 to 2,576 s each on 16 vCPUs (AMD EPYC).", "r²SCAN response to a field in VASP (again, by damped steps, as the Born charges had missed their sum rule), 2 runs (99 to 102 atoms): 1,603 to 2,637 s each on 16 vCPUs (AMD EPYC).", "r²SCAN+rVV10 force constants in VASP, 4 runs (99 to 102 atoms): 742 to 1,087 s each on 16 vCPUs (AMD EPYC).", "r²SCAN+rVV10 elastic constants in VASP, 6 runs (99 to 102 atoms): 746 to 1,280 s each on 16 vCPUs (AMD EPYC, Intel Xeon).", "HSE06 levels in VASP, 4 runs (99 to 102 atoms): 184 to 221 s each on 16 vCPUs (AMD EPYC, Intel Xeon).", "r²SCAN optical spectrum in VASP, 4 runs (99 to 102 atoms): 570 to 839 s each on 16 vCPUs (AMD EPYC, Intel Xeon).", "melt and quench on the learned potential PET-MAD-S 1.6, 2 runs (99 atoms): 7,252 to 7,351 s each on 4 vCPUs (AMD EPYC)."]}